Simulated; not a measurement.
{"formula": "SrLaPt8B2", "space_group": "P6/mmm", "property": "relaxed structure and formation energy", "method": {"name": "r²SCAN", "program": "our DFT code", "known_error": "On alloys and other crystals with few anions or none in our tests, it missed measured formation enthalpies by 0.05 eV per atom and volumes by 1.5% on average. Its competing phases and elements may have used any of our builds. Put on one zero, their energies agreed within 0.13 meV per atom in nine of ten, but about one magnetic run in fifty ended in another state."}, "notes": ["A learned potential took the relaxation's first steps, and DFT finished it. No distortion of lower symmetry was looked for, except any that an order of spins or orbitals brings, so the crystal may be unstable against one.", "The values with spin–orbit coupling rest on a further run, with no atom moved. All the others leave it out. In our tests on six compounds, our DFT code and VASP differed by 0.01 eV per atom on average in the coupling's effect on the formation energy.", "The hull is built from a list of measured and predicted phases of these elements, in the same method. Most of those were relaxed by a learned potential and then loosely by DFT, which in a few left the potential's cell as it was.", "In our tests the cohesive energies of 22 transition metals missed by 0.4 eV per atom on average, and a compound carries its elements' errors in proportion.", "The states at the Fermi level are averaged over about 0.1 eV.", "A label such as Pt1 counts that element's sites, in the structure's order.", "Our list of phases has no other structure of this formula, so none was compared."], "structure": {"cell": {"a": 5.512, "c": 7.594}, "sites": [["Sr", "1a", 0, 0, 0], ["La", "1b", 0, 0, 0.5], ["Pt", "2d", "1/3", "2/3", 0.5], ["Pt", "6i", 0.5, 0, 0.1987], ["B", "2c", "1/3", "2/3", 0]], "relaxed_in": "r²SCAN", "before_relaxation": {"source": "a calculated one, made by putting other elements into a structure from the Materials Project or the Crystallography Open Database and relaxing it with the learned potential PET-OMat", "space_group": "P6/mmm", "cell": {"a": 5.553, "c": 7.614}, "sites": [["Sr", "1a", 0, 0, 0], ["La", "1b", 0, 0, 0.5], ["Pt", "2d", "1/3", "2/3", 0.5], ["Pt", "6i", 0.5, 0, 0.1987], ["B", "2c", "1/3", "2/3", 0]]}}, "values": {"formation_energy_eV_per_atom": -0.823, "energy_above_hull_meV_per_atom": 0, "cohesive_energy_eV_per_atom": 6.12, "band_gap_eV": 0.0, "states_at_fermi_level_per_eV_per_atom": 0.28, "unenhanced_sommerfeld_coefficient_mJ_per_K2_per_mol_of_atoms": 0.66, "density_g_per_cm3": 15.03, "volume_Å3_per_atom": 16.65, "magnetic_order": "none", "formation_energy_with_spin_orbit_eV_per_atom": -0.788, "band_gap_with_spin_orbit_eV": 0.0, "states_at_fermi_level_with_spin_orbit_per_eV_per_atom": 0.29, "dimensions_of_bonding": 3, "is_polar": false, "nearest_neighbours_Å": {"Pt–B": 2.19, "Pt–Pt": 2.76, "Sr–Pt": 3.14, "La–Pt": 3.18}, "neighbours": {"Sr": "12 Pt at 3.14 Å, 6 B at 3.18 Å and 2 La at 3.80 Å", "La": "18 Pt (6 at 3.18 and 12 at 3.58 Å) and 2 Sr at 3.80 Å", "Pt1": "9 Pt (6 at 2.79 and 3 at 3.18 Å) and 3 La at 3.18 Å", "Pt2": "2 B at 2.19 Å (93° apart), 7 Pt (4 at 2.76, 2 at 2.79 and 1 at 3.02 Å), 2 Sr at 3.14 Å and 2 La at 3.58 Å", "B": "6 Pt at 2.19 Å and 3 Sr at 3.18 Å"}, "lowest_mixture_of_other_formulas": [{"formula": "LaPt6B2", "space_group": "P6/mmm", "share_of_atoms": 0.75, "formation_energy_eV_per_atom": -0.76, "structure_is_from": "Alexandria"}, {"formula": "SrPt2", "space_group": "Fd-3m", "share_of_atoms": 0.25, "formation_energy_eV_per_atom": -0.946, "structure_is_from": "the Materials Project"}], "energy_above_that_mixture_meV_per_atom": -16}, "notes_on_the_results": {"notes": ["The formation energy is relative to fcc Sr (ferromagnetic in r²SCAN, unlike the real metal; the moments lower that metal by about 8 meV per Sr atom), double hcp La, fcc Pt and α-rhombohedral B.", "The relaxed crystal is itself among the listed phases, one from OQMD.", "No lower state came from starting with parallel spins."]}, "run_times": {"relaxation_and_ground_state": ["The learned potential PET-MAD, first guess at the structure, which DFT may not use (12 atoms): 13 s on 4 vCPUs (Intel Xeon).", "Our DFT code, r²SCAN single point, 5 runs (12 atoms): from 9 s (245 k-points, light settings) to 16 s (567 k-points) on 4 vCPUs (AMD EPYC), summing to 62 s.", "Our DFT code, r²SCAN relaxation, 2 runs (12 atoms): 5 s (245 k-points, 5 steps) and 5 s (567 k-points, 4 steps) on 16 vCPUs (AMD EPYC).", "Our DFT code, r²SCAN single point with band energies (12 atoms, 294 k-points, bands at 109 k-points): 13 s on 16 vCPUs (AMD EPYC).", "Our DFT code, r²SCAN single point with density of states (12 atoms, 108 k-points, 864-point k-mesh for the density of states): 19 s on 4 vCPUs (AMD EPYC).", "Our DFT code, r²SCAN+SOC single point with density of states (12 atoms, 108 k-points, 864-point k-mesh for the density of states): 27 s on 16 vCPUs (AMD EPYC).", "Together these used 20 vCPU-minutes."]}}